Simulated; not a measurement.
{"formula": "CaPdGa", "space_group": "Pnma", "property": "plasma frequency and Fermi velocity", "method": {"name": "r²SCAN", "program": "The DFT code and BoltzTraP2 26.3.1", "known_error": "In our tests on 28 metals, its plasma frequencies missed the measured ones by 13% in the median and were mostly too high, most of all in the magnets Fe and FeSn, at 1.7 and 2.6 times the measured."}, "notes": ["BoltzTraP2 interpolated the bands from 2565 irreducible k-points. The sums over the Fermi surface are at 300 K, without spin–orbit coupling. The plasma frequency is Drude's, unscreened. All electrons are taken to have one mean free path λ, which isn't calculated. Correlations that make electrons heavier are left out."], "caution": "The crystal's structure or ground state is in some doubt; see the notes after the results.", "values": {"plasma_frequency_eV": 4.24, "rms_fermi_velocity_1e5_m_per_s": 4.94, "resistivity_times_mean_free_path_1e-16_ohm_m2": 14.5, "lowest_plasma_frequency_eV": 3.15, "highest_plasma_frequency_eV": 5.08, "resistivity_times_mean_free_path_along_best_axis_1e-16_ohm_m2": 10.8, "resistivity_times_mean_free_path_along_worst_axis_1e-16_ohm_m2": 25.1}, "structure": {"cell": {"a": 7.127, "b": 4.463, "c": 7.574}, "sites": [["Ca", "4c", 0.0148, 0.25, 0.1881], ["Pd", "4c", 0.2993, 0.25, 0.8957], ["Ga", "4c", 0.166, 0.25, 0.5757]], "relaxed_in": "r²SCAN", "starting_structure": "a calculated one from the Alexandria database"}, "ground_state": {"method": "r²SCAN", "program": "dft", "energy_above_hull_meV_per_atom": 0, "magnetic_order": "none"}, "notes_on_the_results": {"notes": ["The plasma frequency is 5.08 eV along b, 4.29 along a and 3.15 along c, with a root mean square of 4.24. On their own k-mesh, these sums have 0.57 states per eV and atom at the Fermi level.", "The resistivity times λ is 10.8 × 10⁻¹⁶ Ω m² along b, 13.5 along a and 25.1 along c, with a harmonic mean of 14.5.", "The remaining notes are on the crystal's structure and ground state.", "Learned potentials relaxed some other structures of this formula and put them higher, and DFT didn't calculate them, so one may still be lower."]}, "run_times": {"this_property": ["r²SCAN single point with band energies, 10 runs (12 atoms, 180 k-points): from 14 s (bands at 69 k-points) to 44 s (bands at 1,282 k-points) on 16 vCPUs (AMD EPYC), summing to 4.4 min.", "BoltzTraP2, band interpolation and Boltzmann transport, 5 runs (12 atoms, 8 bands): from 6 s (69 irreducible k-points) to 46 s (2,565 irreducible k-points) on 4 vCPUs (AMD EPYC), summing to 74 s.", "Together these used 75 vCPU-minutes."]}}